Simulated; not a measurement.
{"fragment": "Al(acac)(CH3)", "formula": "AlC6H10O2", "abbreviations": {"acac": "acetylacetonate, C5H7O2"}, "face": "CoAl(110)", "about": "Part of a network of reactions for the thermal atomic layer deposition of CoAl on itself. The slab was cut from the crystal at rev-vdW-DF2's lattice (a = 2.839 Å), and is 6.2 Å thick, with its lowest 50% of atoms held and Al and Co outermost. It's the face that NiAl and RhAl have lowest in rev-vdW-DF2, and its surface energy is 5% above that of CoAl's own lowest, (210), at the middle of the film's range of chemical potentials. In rev-vdW-DF2's tests of this slab with Cl, CO and an adatom, a finer k-mesh than the energies' moved an energy of adsorption by up to 0.02 eV (0.8%), a wider cell (where the site was the same) by 0.006 eV (0.3%), and more held layers by 0.04 eV (1.9%), where the percentages are of those energies' mean size. The clean slab has no moment in rev-vdW-DF2, but r²SCAN+rVV10 has a magnetic state that is 41 meV an atom lower, which isn't used.", "method": "Plane-wave PAW DFT. rev-vdW-DF2 made the structures and vibrations, from starts that learned potentials proposed, and r²SCAN+rVV10, optB88-vdW and RPBE are single points on those structures. optB88-vdW is close kin to rev-vdW-DF2, so their agreement shows little, and RPBE has no dispersion, so it binds large fragments too weakly. A star marks what is adsorbed. Each fragment is alone in its cell on a clean face, where a film that grows is crowded and rough. Energies are electronic, with no zero-point energy unless they say so. The slab is Al32Co32, with its lowest 32 atoms held, in a cell of 0.91 nm² by 25 Å, with a dipole correction. Its k-mesh is 2×2 shifted for structures and 3×3 shifted for energies, which are extrapolated from a Gaussian smearing of 0.2 eV. Each energy had a search for lower electronic states. rev-vdW-DF2's also tested for a magnet, and the other methods have spin only where it found one. Free molecules and solids were relaxed in rev-vdW-DF2 too, in cells and meshes of their own, and each method has one cutoff for them and the slab. Atoms count as bonded within 1.22 times the sum of their covalent radii plus 0.1 Å, and hollows of different stacking aren't told apart. Wavenumbers are with the slab held still, so by the reduced mass the stretch of a bond to one of its atoms is too low, by up to about half where that atom is much the lighter.", "search": "The learned potential PET-MAD relaxed 112 starts, which were made by docking it at random sites. It then tried 96 changes to the lowest. Another learned potential relaxed 144 more starts. DFT relaxed 5 of the proposed structures.", "known_errors": ["Against 9 binding energies of H, O and small molecules on Ru, Rh and Ir, derived from measurements, the mean absolute error was 0.33 eV (29% of the mean size) in rev-vdW-DF2, 0.49 (43%) in r²SCAN+rVV10, 0.33 (29%) in optB88-vdW and 0.29 (25%) in RPBE. In rev-vdW-DF2, all of them were too strong. RPBE's error is mostly that of NH₃ and two alkanes, which it binds too weakly or not at all. In rev-vdW-DF2, 7 differences between them of over 0.2 eV (0.61 on average) were 25% off, and 100% had the right sign. So rev-vdW-DF2 missed our pass mark (0.2 eV and 25%, with differences under 50% off and 85% right in sign). Trends between faces are barely tested. No measured case had a halogen, a precursor or a large ligand, or was on Mo or a compound.", "In all 26 whole reactions that were checked against tabulated enthalpies (of metal halides, carbonyls and RuO₄), all four methods put the way from the gaseous precursor to the film too far uphill, by a mean 1.6 to 1.9 eV a molecule (47% to 57% of the mean size). Their spread doesn't show this error, and how it's shared among the steps is unknown.", "A random 75 early fragments were searched again, about three times as hard and from another seed. In rev-vdW-DF2 that found a state over 0.1 eV lower (3% of a mean formation energy) in 6 of them, by at most 0.8 eV. The larger ones among them had had about 50 to 65 starts on PET-MAD, where later ones have 112."], "first_starts_that_became_something_else_on_PET-MAD": {"Al(CH3C(O)CC(CH3)O)(CH3)* + H*": 6, "Al(acac)* + CH3*": 5, "AlO(CH3CCC(CH3)O)(CH3)* + H*": 1, "Al(acac)* + CH2* + H*": 1, "others": 1}, "formation_energy_eV": {"reaction": "Al(solid) + 6 CH4(g) + 2 H2O(g) → Al(acac)(CH3)* + 9 H2(g)", "rev-vdW-DF2": 2.08, "r²SCAN+rVV10": 2.51, "optB88-vdW": 1.81, "RPBE": 5.09, "range": "3.28 eV, 114% of their mean size (0.70 eV without RPBE)", "signs": "agree"}, "in_rev-vdW-DF2": {"bonded": "Al to 2 Al and 1 Co; C to 1 Co (×2); O to 1 Al (×2); C to 1 Al and 1 Co", "bonds_to_the_slab_Å": {"Al1–Co(s)": [2.43], "Al1–Al(s)": [2.71, 2.85], "C10–Co(s)": [2.06], "O11–Al(s)": [1.95], "C12–Co(s)": [2.1], "C14–Co(s)": [2.07], "C14–Al(s)": [2.5], "O19–Al(s)": [1.89]}, "own_bonds_Å": {"Al1–C2": 1.96, "C6–C10": 1.51, "Al1–O11": 1.88, "C10–O11": 1.43, "C10–C12": 1.44, "C12–C14": 1.48, "C14–C15": 1.52, "Al1–O19": 1.88, "C14–O19": 1.46}, "bader_charge_e": -0.77, "bader_charges_e": {"Al1": 2.23, "C2": -0.71, "C6": 0.03, "C10": 0.32, "O11": -1.4, "C12": -0.15, "C14": 0.26, "C15": 0.04, "O19": -1.41}, "work_function_eV": {"clean": 5.0, "with_it": 4.4}, "d_band_centre_of_the_bonded_atoms_when_clean_eV": -0.72, "largest_move_of_a_slab_atom_Å": 0.2, "poses_and_their_eV_above_it_on_the_structures_mesh": [["Al to 2 Al and 1 Co; C to 1 Co (×2); O to 1 Al (×2); C to 1 Al and 1 Co", 0.0], ["Al to 2 Al and 1 Co; C to 1 Al and 1 Co; O to 1 Al (×2); C to 1 Co (×2)", 0.0], ["Al to 2 Al and 1 Co; C to 1 Co; C to 1 Al and 1 Co; H to 1 Co; O to 1 Al", 0.25], ["Al to 2 Al and 1 Co; C to 1 Co (×3); O to 1 Al (×2); C to 1 Al and 1 Co; H to 1 Co", 0.25], ["Al to 2 Al and 1 Co; C to 1 Co (×2); O to 1 Al", 0.38]], "structure_Å": "Al1 0.00 0.00 2.04; C2 -0.78 0.51 3.77; H3 -0.66 1.59 3.95; H4 -0.30 -0.03 4.60; H5 -1.86 0.28 3.79; C6 4.02 -0.61 2.74; H7 4.78 -1.41 2.71; H8 4.47 0.33 2.40; H9 3.70 -0.48 3.79; C10 2.80 -0.97 1.91; O11 1.87 0.12 1.99; C12 2.39 -2.34 1.87; H13 3.12 -3.03 2.33; C14 1.03 -2.91 1.80; C15 0.66 -3.84 2.95; H16 0.66 -3.27 3.90; H17 -0.34 -4.27 2.80; H18 1.38 -4.66 3.03; O19 0.04 -1.85 1.70; Al(s) 0.28 -1.56 -0.16; Al(s) 1.99 0.73 0.14; Co(s) -0.47 0.78 -0.22; Co(s) 2.93 -1.62 -0.03; Co(s) 1.24 -3.84 -0.04"}, "doubts": ["Some of these results are doubtful; see the notes after them."], "notes_on_the_results": {"doubts": ["It had the program's warning on its electronic state: unconfirmed nonmagnetic state."]}, "run_times": ["a search for a fragment's poses with the learned potential PET-MAD (83 atoms): 586 s on 16 vCPUs (AMD EPYC).", "relaxations with a learned potential, and not DFT (83 atoms): 32 s on one shared H100.", "rev-vdW-DF2 relaxation of a slab, 6 runs (64 to 83 atoms): 17 to 279 s each on 16 vCPUs (AMD EPYC).", "rev-vdW-DF2 single point on a slab, with a search for lower electronic states, 3 runs (64 to 83 atoms): 11 to 737 s each on 16 vCPUs (AMD EPYC).", "r²SCAN+rVV10 single point on a slab, with a search for lower electronic states, 2 runs (64 to 83 atoms): 66 to 99 s each on 16 vCPUs (AMD EPYC).", "optB88-vdW single point on a slab, with a search for lower electronic states, 2 runs (64 to 83 atoms): 23 to 53 s each on 16 vCPUs (AMD EPYC).", "RPBE single point on a slab, with a search for lower electronic states, 2 runs (64 to 83 atoms): 18 to 25 s each on 16 vCPUs (AMD EPYC).", "rev-vdW-DF2 force constants of an adsorbate by finite differences in the DFT code, 4 runs (83 atoms): 267 to 433 s each on 16 vCPUs (AMD EPYC, Intel Xeon)."]}